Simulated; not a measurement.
{"formula": "Hf2Ti2C3", "space_group": "C2/m", "property": "optical response and colour of a metal", "method": {"name": "r²SCAN", "program": "dft", "known_error": "In our tests on 21 metals, its reflectance near 633 nm missed the measured one by 4 percentage points in the median, but by 19 to 28 in copper, TiN and AuAl₂, and in an earlier test by 38 in VN."}, "notes": ["The spectrum is that of independent particles, without local fields or spin–orbit coupling. The free electrons' damping isn't calculated, but taken as 0.1 eV. The transitions between bands are smeared by 0.1 eV, and their lifetimes, which would smooth peaks and dips, are left out.", "A reflectance is a flat surface's at normal incidence, and the colour is that of its mirror reflection in daylight. They and ε are means over polarisations. The film is free-standing and has that mean ε, and the sunlight is AM1.5G. The sphere is far smaller than the wavelength, and a value for a range is a mean over photon energy.", "The lowest plasmon is taken as the first energy at which ε₁ rises through zero with an ε₂ under 2, or under 5 if that zero is sharp. The strongest peak of energy loss can lie far higher. Over 8 eV ε₁ often grazes zero, so the plasmon can be many eV wide, and another zero could have counted. Its energy hasn't been tested against measurement."], "structure": {"cell": {"a": 10.714, "b": 3.222, "c": 5.432, "beta": 103.6}, "sites": [["Hf", "4i", 0.3805, 0, 0.1331], ["Ti", "4i", 0.1422, 0, 0.3557], ["C", "2a", 0, 0, 0], ["C", "4i", 0.2496, 0, 0.7401]], "relaxed_in": "r²SCAN", "starting_structure": "a calculated one from the Alexandria database"}, "values": {"unscreened_plasma_energy_of_free_electrons_eV": 3.58, "least_unscreened_plasma_energy_over_polarisations_eV": 2.3, "polarisation_of_plasmon_and_onset": "in the direction in which the crystal conducts best", "interband_onset_eV": null, "reflectance_percent": {"450 nm": 43, "550 nm": 42, "633 nm": 42, "650 nm": 43}, "permittivity_at_633_nm": {"ε1": 6.2, "ε2": 14}, "interband_ε2": {"0.5 eV": 23, "0.75 eV": 16, "1 eV": 17, "1.25 eV": 21, "1.5 eV": 17, "2 eV": 13, "3 eV": 12, "5 eV": 8.9}, "colour_CIELAB": {"L*": 71, "a*": 0, "b*": 0, "C*": 0}, "sunlight_absorbed_by_an_opaque_piece_percent": 53, "daylight_through_a_10_nm_film_percent": 31, "absorption_of_a_small_sphere_in_water_um2_per_um3": {"400 to 700 nm": 14, "700 to 1350 nm": 6.6}, "mean_interband_ε2_from_800_to_2500_nm": 18}, "ground_state": {"method": "r²SCAN", "program": "dft", "energy_above_hull_meV_per_atom": 13, "magnetic_order": "none"}, "notes_on_the_results": {"notes": ["The free electrons' plasma energy is 3.58 eV (4.5 along a, 3.5 along b and 2.3 perpendicular to the ab plane). The plasmon is given for light polarised in the direction in which the crystal conducts best. That polarisation's ε₁ first rises through zero at 1.45 eV, but with an ε₂ of 14 that is too damped to count as a plasmon. The lowest zero that is sharp, or has little loss, is the plasmon at 20.81 eV.", "Up to 8 eV, the mean ε₂ of the transitions between bands has a local peak of 21 at 1.2 eV. For light polarised in the direction in which the crystal conducts best, the ε₂ of the transitions between bands is already over 1 at 0.3 eV, the lowest energy that is looked at, so no onset is given. A clear window, in which it stays under 1 just above the plasmon, is looked for only where the plasmon lies under 5 eV.", "At 633 nm, depending on the polarisation, the reflectance runs from 39 to 45%, a contrast of 6 points.", "The absorption of a small sphere of it in water has no strong, clear peak between 0.5 and 5 eV, but rises to 44 μm² per μm³ by 5 eV. The sphere's plasmon needs ε₁ near −3.5 and a small ε₂.", "From 6.13 eV to 7.70 eV, ε₁ is negative for one polarisation and positive for another, and that is the widest of several such stretches. But to count as hyperbolic it has to be larger in size than ε₂ in both, and no such range is 0.05 eV wide. Within that stretch it comes nearest at 6.36 eV, where ε is −0.94 + 8.3i at 29° from c and 0.80 + 7.5i along b."]}, "run_times": {"this_property": ["r²SCAN single point with independent-particle optics (7 atoms, 756 k-points, 50 empty bands): 53 min on 4 vCPUs (AMD EPYC)."]}}